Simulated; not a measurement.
{"material": "amorphous Si₇₁Ca₂₉ oxynitride with 44% N", "family": "silicate glasses and oxynitrides", "design": {"base": "Si", "second": "Ca", "second_percent": 29, "third": null, "third_percent": 0, "fourth": null, "fourth_percent": 0, "nitrogen": 44}, "nominal_atomic_percent": {"Ca": 12.08, "N": 25.68, "O": 32.68, "Si": 29.56}, "method": "One cell of this glass, which learned potentials quenched from the melt and DFT then relaxed. One cell's values scatter about the glass's. Springs kept the hot anions from pairing. So fast a quench leaves more disorder than a real glass has, and the composition may really crystallise or unmix. VASP then calculated the cells in r²SCAN+rVV10 at one k-point, without spin. A cell counts as relaxed if no force is over 0.15 eV/Å. A learned potential proposes how the ions follow a strain or a field, and directions in which it slides are pinned. That can leave one cell's modulus a fifth too high. The moduli are Voigt's averages, an upper bound. Neighbours are counted within 1.32 times the cation's usual distance to its three nearest anions, and their means are over the cations. The mean bond length averages each kind of bond's median. The formation energy is from the elements' crystals and molecules, whose runs had their own cutoff and k-meshes, with no correction. The electrons' responses are plain r²SCAN's. The spectrum is of independent electrons on a finer mesh, with the empty bands raised by HSE06's shift. Tauc's line is fitted where α is 30,000 to 200,000 per cm, and no gap is given where it ends well below the cells' lowest transitions. The index is at 633 nm, from ε∞ in a finite field, with that spectrum's dispersion.", "check_against_measurements": {"summary": "Against measurements on dense films and bulk glasses of oxides and oxynitrides, this method's mean error, and its root-mean-square error in a change, were: density 1% low and 5% (45 cases); Young's modulus 18% low and 21% (29 cases); index 1% high and 3% (34 cases); dielectric constant κ 3% low and 37% (76 cases); Tauc gap 13% low and 23% (31 cases, and 1 with no value). Over amorphous materials of all sorts, they were 1% high and 2% for 50 bond lengths, and 1% high and 13% for 53 coordination numbers. No formation energy or thermal conductivity was compared.", "properties": {"density": {"bar": "met", "least_change_taken_as_resolved": "12%"}, "Young's modulus": {"bar": "missed, with an error in a change of 21% (23% among films), against a bar of 11% and 64% for predicting no change", "least_change_taken_as_resolved": "26%"}, "refractive index": {"bar": "missed, with an error in a change of 4.1% among films, against a bar of 3.5% and 19% for predicting no change", "least_change_taken_as_resolved": "7%"}, "dielectric constant κ": {"bar": "missed, with an error in a change of 37% (45% among films), against a bar of 15% and 90% for predicting no change", "least_change_taken_as_resolved": "45%"}, "Tauc gap": {"bar": "missed, with an error in a change of 23%, against a bar of 9% and 39% for predicting no change", "least_change_taken_as_resolved": "26%"}, "mean bond length": {"bar": "missed, with an error in a change of 2.7% among films, against a bar of 2% and 22% for predicting no change", "least_change_taken_as_resolved": "4%"}, "mean coordination number": {"bar": "missed, with an error in a change of 13% (15% among films), against a bar of 10% and 69% for predicting no change", "least_change_taken_as_resolved": "17%"}}}, "atoms_in_the_cell": {"Ca": 12, "N": 26, "O": 33, "Si": 30}, "density_g_per_cm3": 2.742, "youngs_modulus_gpa": 106.873, "mean_coordination": 4.5, "mean_bond_length_angstrom": 1.96, "formation_energy_ev_per_atom": -2.217, "static_dielectric_constant": 8.113, "refractive_index": 1.765, "tauc_gap_ev": 5.182, "bulk_modulus_gpa": 77.967, "shear_modulus_gpa": 42.025, "electronic_dielectric_constant": 3.044, "hse06_gap_between_levels_at_gamma_ev": 4.054, "failures": [], "structure_from_the_learned_potential": {"cubic_cell_side_angstrom": 11.039, "positions_angstrom": {"Ca": [[3.021, 5.523, 1.618], [9.365, 1.418, 5.609], [4.748, 5.172, 4.696], [4.135, 0.66, 3.081], [3.756, 8.724, 0.378], [2.985, 10.594, 8.521], [10.625, 10.044, 3.814], [0.284, 1.312, 8.345], [0.807, 4.904, 5.123], [5.456, 3.786, 10.362], [5.08, 1.485, 7.037], [7.694, 6.868, 9.393]], "N": [[5.21, 7.402, 5.635], [5.497, 3.146, 3.616], [5.451, 9.91, 4.221], [6.809, 7.124, 0.615], [6.733, 1.087, 5.445], [9.162, 8.574, 8.254], [8.725, 1.012, 1.605], [5.042, 7.275, 2.886], [2.482, 1.934, 4.509], [8.299, 2.743, 3.807], [7.749, 10.991, 9.135], [1.005, 6.21, 9.322], [6.721, 2.483, 8.348], [0.233, 5.976, 1.244], [11.005, 8.2, 0.344], [1.925, 1.568, 10.19], [10.859, 1.451, 3.431], [5.031, 3.97, 6.896], [8.314, 7.128, 6.183], [3.477, 6.18, 7.782], [0.421, 7.917, 3.484], [9.751, 3.772, 2.081], [7.341, 9.403, 6.224], [3.02, 4.187, 9.274], [7.239, 5.238, 2.877], [5.134, 4.943, 1.411]], "O": [[3.624, 8.868, 7.463], [3.139, 8.679, 4.253], [2.264, 7.675, 1.914], [6.432, 0.955, 2.784], [2.428, 3.935, 6.476], [9.303, 1.627, 7.752], [10.441, 10.444, 9.757], [7.004, 3.16, 1.089], [3.34, 6.623, 10.638], [1.169, 3.879, 2.959], [9.777, 5.753, 9.866], [3.484, 10.914, 0.924], [10.24, 5.303, 7.176], [7.727, 4.473, 6.574], [10.043, 9.803, 5.901], [2.553, 1.345, 7.218], [9.47, 5.086, 4.666], [0.375, 3.608, 8.996], [7.27, 9.614, 1.824], [8.636, 2.247, 10.232], [6.388, 1.011, 0.041], [8.45, 8.941, 10.682], [0.826, 10.733, 0.923], [1.913, 9.408, 10.0], [2.488, 6.088, 4.095], [5.914, 9.492, 10.633], [1.236, 3.862, 0.401], [4.979, 0.244, 8.929], [6.586, 5.04, 8.947], [6.007, 7.567, 7.892], [8.289, 10.597, 3.934], [0.358, 2.462, 6.191], [2.15, 1.737, 1.928]], "Si": [[0.529, 9.699, 10.722], [7.735, 1.848, 0.467], [6.077, 6.367, 1.915], [8.967, 8.858, 6.635], [6.556, 4.019, 7.695], [2.122, 7.604, 3.636], [1.36, 2.162, 3.3], [0.246, 4.331, 1.638], [6.159, 3.96, 2.29], [2.721, 5.984, 9.331], [3.589, 4.457, 7.555], [0.564, 7.557, 1.84], [9.531, 2.128, 2.672], [6.722, 7.819, 6.394], [8.945, 9.776, 9.356], [10.841, 5.131, 8.704], [8.081, 1.629, 8.763], [6.801, 10.469, 5.023], [11.011, 6.617, 10.664], [4.418, 7.546, 7.245], [4.816, 8.36, 4.167], [2.137, 0.718, 0.633], [6.195, 10.936, 9.866], [1.736, 3.217, 9.996], [7.094, 8.724, 0.502], [7.672, 10.997, 2.476], [6.694, 2.059, 4.072], [1.961, 2.291, 6.055], [8.866, 5.542, 6.174], [8.633, 4.411, 3.343]]}}, "structure_relaxed_by_dft": {"cubic_cell_side_angstrom": 11.03, "positions_angstrom": {"Ca": [[3.024, 5.546, 1.623], [9.357, 1.44, 5.607], [4.699, 5.149, 4.689], [4.127, 0.652, 3.102], [3.76, 8.721, 0.392], [2.964, 10.573, 8.496], [10.608, 10.05, 3.812], [0.282, 1.322, 8.333], [0.804, 4.9, 5.121], [5.475, 3.788, 10.349], [5.076, 1.487, 7.039], [7.688, 6.865, 9.384]], "N": [[5.2, 7.388, 5.618], [5.482, 3.145, 3.622], [5.459, 9.892, 4.21], [6.803, 7.112, 0.615], [6.719, 1.085, 5.447], [9.174, 8.558, 8.25], [8.715, 1.008, 1.606], [5.008, 7.265, 2.864], [2.486, 1.941, 4.508], [8.285, 2.747, 3.801], [7.74, 10.973, 9.118], [1.009, 6.206, 9.319], [6.711, 2.475, 8.347], [0.239, 5.973, 1.243], [10.987, 8.198, 0.339], [1.916, 1.557, 10.185], [10.85, 1.459, 3.435], [5.034, 3.965, 6.881], [8.298, 7.102, 6.196], [3.488, 6.174, 7.777], [0.406, 7.922, 3.485], [9.743, 3.771, 2.076], [7.343, 9.38, 6.207], [3.015, 4.185, 9.262], [7.226, 5.237, 2.88], [5.134, 4.934, 1.401]], "O": [[3.616, 8.857, 7.441], [3.136, 8.694, 4.243], [2.254, 7.685, 1.916], [6.418, 0.959, 2.787], [2.429, 3.941, 6.467], [9.297, 1.624, 7.742], [10.436, 10.446, 9.753], [7.001, 3.16, 1.085], [3.344, 6.627, 10.633], [1.174, 3.885, 2.961], [9.767, 5.742, 9.857], [3.493, 10.909, 0.937], [10.24, 5.288, 7.162], [7.735, 4.43, 6.554], [10.043, 9.779, 5.888], [2.575, 1.368, 7.225], [9.472, 5.081, 4.66], [0.379, 3.601, 8.991], [7.261, 9.607, 1.821], [8.635, 2.243, 10.221], [6.381, 1.013, 0.029], [8.442, 8.928, 10.669], [0.831, 10.72, 0.937], [1.926, 9.405, 10.01], [2.467, 6.101, 4.112], [5.907, 9.477, 10.622], [1.251, 3.861, 0.404], [4.963, 0.228, 8.914], [6.596, 5.039, 8.923], [5.997, 7.569, 7.885], [8.276, 10.602, 3.941], [0.363, 2.456, 6.193], [2.154, 1.735, 1.932]], "Si": [[0.529, 9.692, 10.718], [7.731, 1.844, 0.466], [6.069, 6.358, 1.912], [8.966, 8.834, 6.632], [6.556, 4.004, 7.678], [2.104, 7.619, 3.643], [1.361, 2.168, 3.3], [0.251, 4.327, 1.635], [6.148, 3.95, 2.291], [2.727, 5.985, 9.324], [3.594, 4.453, 7.553], [0.546, 7.557, 1.841], [9.521, 2.129, 2.671], [6.712, 7.804, 6.38], [8.945, 9.764, 9.344], [10.839, 5.126, 8.697], [8.074, 1.623, 8.755], [6.799, 10.46, 5.025], [11.001, 6.616, 10.655], [4.414, 7.534, 7.231], [4.807, 8.352, 4.149], [2.139, 0.717, 0.635], [6.185, 10.92, 9.851], [1.741, 3.21, 9.994], [7.089, 8.712, 0.501], [7.658, 10.99, 2.474], [6.681, 2.063, 4.08], [1.971, 2.301, 6.054], [8.86, 5.522, 6.17], [8.625, 4.412, 3.336]]}}, "run_times": ["melt and quench on the learned potential PET-MAD-S 1.6 (with VASP's single points, to correct its pressure), 6 runs (101 to 103 atoms): 7,093 to 7,779 s each on 4 vCPUs (AMD EPYC).", "r²SCAN+rVV10 relaxation in VASP, 6 runs (101 to 103 atoms): 370 to 867 s each on 16 vCPUs (AMD EPYC, Intel Xeon).", "r²SCAN response to a field in VASP, 4 runs (101 to 103 atoms): 1,043 to 2,042 s each on 16 vCPUs (AMD EPYC).", "r²SCAN+rVV10 force constants in VASP, 4 runs (101 to 103 atoms): 428 to 794 s each on 16 vCPUs (AMD EPYC, Intel Xeon).", "r²SCAN+rVV10 elastic constants in VASP, 6 runs (101 to 103 atoms): 669 to 1,490 s each on 16 vCPUs (AMD EPYC, Intel Xeon).", "HSE06 levels in VASP, 4 runs (101 to 103 atoms): 130 to 276 s each on 16 vCPUs (AMD EPYC).", "r²SCAN optical spectrum in VASP, 4 runs (101 to 103 atoms): 634 to 1,739 s each on 16 vCPUs (AMD EPYC).", "r²SCAN response to a field in VASP (again, by damped steps, as the Born charges had missed their sum rule) (101 atoms): 2,476 s on 16 vCPUs (AMD EPYC)."]}